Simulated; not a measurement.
{"material": "amorphous SiO₂/largely crystalline HfO₂ with an oxide layer of 75% Ba and 25% Ge", "family": "dipole layers between amorphous silica and largely crystalline hafnia", "design": {"dopant": "Ba", "codopant": "Ge", "share": 25}, "added_cations_1e14_per_cm2": {"Ba": 5.44, "Ge": 1.81}, "method": "Learned potentials made this structure. NEP89 quenched the two films, and PET-MAD relaxed them, and then, with every mass set to 25 u, melted the middle of the stack at 5000 K, held it at 3200 K for 4.5 ps, cooled it to 1400 K in 9 ps and then to 100 K, and relaxed it. r²SCAN at 500 eV (PAW, Γ point, dipole correction) then relaxed it for up to 12 steps, towards 0.12 eV/Å. Atoms tagged 0 stayed where the potentials put them, and those tagged 2 moved as one body. The undoped stacks' and crystalline oxides' values were calculated beforehand in the DFT code, with the same PAW files. A threshold shift is the vacuum step of a blank, which is the same stack with a layer of HfO₂, less this stack's.", "check_against_measurements": "This method missed its check: for six elements, differences between mean shifts were 0.32 V off, where 0.25 was allowed and predicting no change gives 0.44. That supports a large change's direction, and not its size. The other quantities are unchecked. No measured shift was compared for Ba. No measured shift was compared for Ge.", "limits": "There is no silicon channel, gate metal or fixed charge, and the layer was put at the interface by hand. The potentials have no explicit long-range electrostatics. PET-MAD's energies favour large dipoles more than r²SCAN's do, so it probably exaggerates differences between layers. The slab's free faces can set its gap. The melt's height is fixed by an assumed volume for each oxide, which the added thickness mostly repeats.", "note": "This is one small glass. Its step scatters from glass to glass by 0.6 to 1.2 V, depending on the layer, so only the mean of many is a prediction. A state's shares are as the DFT code divides it among the atoms, and another division would give other shares.", "zero_of_the_shifts": "The blank only adds HfO₂ to HfO₂, which should shift nothing, yet its vacuum step lies 0.26 ± 0.05 V from that of the stack with no layer, for an unknown cause. So the zero of these shifts is unsure by about that much, and those from the blank were mostly more negative than the measured ones.", "threshold_shift_of_all_cells_V": {"mean": -1.152, "standard_error": 0.093, "cells": 126, "mean_from_the_stack_with_no_layer": -0.889}, "r2SCAN": {"vacuum_step_hafnia_less_silica_eV": 0.06, "slab_gap_eV": 3.61, "highest_filled_state_shares": {"O": 0.93, "Si": 0.0, "Hf": 0.01, "Ba": 0.04, "Ge": 0.02}, "lowest_empty_state_shares": {"O": 0.59, "Si": 0.4, "Hf": 0.0, "Ba": 0.01, "Ge": 0.0}, "threshold_shift_V": -1.678, "largest_force_left_eV_per_angstrom": 0.069, "dopants": {"Ba": {"effective_coordination_number": 5.7, "oxygen_bond_angstrom": 2.714, "share_of_its_oxygens_on_Si": 0.62, "share_of_its_oxygens_on_Hf": 0.34}, "Ge": {"effective_coordination_number": 3.85, "oxygen_bond_angstrom": 1.754, "share_of_its_oxygens_on_Si": 0.0, "share_of_its_oxygens_on_Hf": 0.75}}, "Si_O_Si_bridges": 44, "oxygens_on_one_Si": 8, "O_O_bonds": 0}, "structure_from_the_learned_potentials": {"cell_angstrom": [10.5, 10.5, 30.0], "elements": "O O O O O O Si Si O Si Si O Si Si O O O Si O O O O O Si O Si O O O O O O Si O O Si Si Si O Si O O O O Si O O O Si O O Si Si Si O Si O O O Si O Si O O O Si O O O Si O O O Hf O Hf O O Hf O O O O O Hf Hf O O O O O O Hf O Hf O O O O Hf O O O O O O Hf Hf Hf Hf O O Hf O O O Hf Hf O O O Hf O O O Hf Hf Hf O Hf O O O Hf Hf O O Hf O O O O O Hf O Ba Ba Ge O Ba O O O O Ba Ba O O O Ge Ba O", "tags": "010010110101110000001111100001100101110110010101000011100010001111111111211221122212122212112112111122211112121122222122212122222121121112112111111111111111111111", "positions_angstrom": [[6.141, 8.973, 7.585], [1.604, 2.789, 14.946], [9.391, 1.949, 9.345], [10.166, 5.298, 6.539], [0.757, 7.828, 10.258], [6.963, 2.756, 8.697], [8.346, 3.202, 9.443], [4.211, 10.344, 13.273], [1.742, 6.793, 5.767], [5.043, 8.826, 10.603], [8.683, 5.002, 7.145], [8.923, 0.497, 11.355], [7.301, 4.391, 12.004], [4.938, 7.618, 13.986], [5.403, 3.307, 6.74], [3.148, 7.397, 7.944], [1.824, 9.548, 8.268], [3.17, 6.574, 6.539], [3.683, 3.306, 8.717], [4.172, 9.455, 9.334], [6.639, 8.873, 10.969], [8.09, 9.445, 13.208], [0.907, 6.729, 12.606], [3.267, 3.463, 10.35], [4.735, 7.273, 10.409], [0.199, 6.823, 6.289], [8.494, 9.266, 6.861], [4.538, 7.1, 5.81], [6.724, 8.22, 5.29], [4.147, 2.492, 11.424], [4.014, 3.448, 14.107], [7.877, 6.436, 6.924], [0.592, 8.653, 8.855], [1.772, 3.068, 10.684], [10.077, 9.801, 9.338], [9.015, 0.432, 9.78], [2.103, 6.842, 13.791], [7.487, 8.258, 12.254], [7.638, 0.006, 9.099], [10.498, 7.771, 11.743], [3.598, 7.173, 13.124], [3.407, 5.007, 6.79], [8.854, 4.558, 8.718], [5.011, 6.805, 15.332], [5.357, 8.448, 6.228], [7.034, 3.552, 17.118], [4.016, 9.436, 6.57], [6.196, 3.506, 12.806], [8.147, 7.855, 6.079], [7.968, 3.675, 6.459], [6.979, 1.038, 6.752], [7.304, 10.127, 7.572], [4.815, 2.688, 12.925], [5.118, 5.736, 10.207], [8.863, 7.5, 11.682], [4.506, 4.257, 7.706], [0.11, 7.644, 7.691], [5.345, 5.358, 8.62], [8.336, 4.938, 13.054], [3.329, 9.028, 8.018], [9.567, 7.525, 5.311], [6.842, 2.643, 7.087], [8.152, 3.404, 11.012], [0.111, 9.28, 12.357], [4.876, 9.25, 14.272], [9.39, 10.35, 12.78], [3.815, 4.944, 10.745], [5.18, 1.168, 13.435], [6.478, 5.402, 11.01], [2.747, 3.862, 15.114], [1.762, 7.902, 14.905], [4.313, 9.699, 11.755], [10.32, 3.601, 24.709], [3.334, 9.528, 19.064], [10.273, 7.72, 20.751], [10.319, 10.292, 23.183], [5.069, 9.173, 22.896], [6.8, 5.198, 20.99], [5.165, 6.454, 20.563], [5.068, 6.451, 22.697], [5.07, 3.922, 22.887], [6.817, 3.602, 24.706], [3.324, 2.67, 20.619], [8.569, 9.177, 22.89], [5.041, 1.452, 20.544], [6.819, 5.04, 23.177], [10.321, 6.408, 24.648], [10.317, 1.158, 24.66], [6.796, 2.536, 20.684], [1.568, 9.172, 22.892], [10.332, 5.21, 20.973], [3.312, 5.669, 21.034], [1.568, 7.699, 24.28], [3.339, 0.091, 20.982], [3.319, 3.761, 18.738], [8.57, 3.927, 22.894], [6.774, 0.032, 21.087], [1.907, 8.024, 19.353], [8.308, 1.184, 16.149], [6.776, 9.195, 19.438], [5.076, 1.201, 22.699], [8.569, 6.454, 22.694], [3.316, 8.848, 24.71], [4.749, 8.027, 19.39], [5.051, 5.164, 18.984], [1.469, 0.067, 19.09], [6.752, 3.892, 19.16], [1.569, 2.453, 24.285], [8.577, 6.5, 20.514], [5.068, 7.701, 24.283], [8.56, 7.774, 18.872], [7.03, 9.144, 17.372], [10.321, 5.038, 23.177], [3.319, 6.405, 24.652], [1.573, 6.449, 22.694], [10.317, 8.849, 24.707], [3.319, 10.286, 23.182], [10.398, 9.248, 19.413], [6.818, 6.408, 24.651], [6.819, 8.85, 24.709], [8.57, 1.206, 22.699], [1.582, 1.482, 20.535], [1.571, 3.92, 22.89], [8.54, 5.043, 19.096], [3.32, 3.599, 24.707], [3.32, 5.038, 23.177], [8.568, 7.704, 24.279], [5.07, 2.454, 24.281], [3.321, 1.157, 24.652], [8.573, 1.324, 20.601], [1.565, 1.199, 22.702], [10.143, 9.163, 17.369], [1.595, 2.679, 18.772], [6.819, 10.292, 23.184], [10.375, 3.902, 19.065], [6.879, 7.693, 20.785], [5.018, 2.621, 18.744], [8.569, 2.454, 24.286], [2.708, 0.264, 13.457], [10.316, 2.552, 20.634], [6.823, 1.159, 24.659], [1.566, 5.22, 18.939], [9.955, 3.615, 17.073], [1.459, 6.464, 20.559], [2.188, 5.315, 14.462], [5.713, 0.624, 16.4], [0.099, 3.563, 13.03], [8.6, 8.332, 17.106], [8.535, 2.461, 18.871], [1.148, 0.202, 15.674], [6.366, 7.416, 13.11], [3.36, 9.684, 17.168], [5.222, 0.055, 19.062], [8.574, 10.278, 19.345], [1.928, 0.518, 11.087], [2.961, 6.968, 16.911], [3.267, 4.089, 16.669], [8.622, 7.215, 15.861], [10.362, 0.058, 21.087], [8.545, 2.582, 17.045], [7.129, 5.406, 15.31], [10.049, 0.985, 13.628]]}, "structure_after_r2SCAN": {"cell_angstrom": [10.5, 10.5, 30.0], "elements": "O O O O O O Si Si O Si Si O Si Si O O O Si O O O O O Si O Si O O O O O O Si O O Si Si Si O Si O O O O Si O O O Si O O Si Si Si O Si O O O Si O Si O O O Si O O O Si O O O Hf O Hf O O Hf O O O O O Hf Hf O O O O O O Hf O Hf O O O O Hf O O O O O O Hf Hf Hf Hf O O Hf O O O Hf Hf O O O Hf O O O Hf Hf Hf O Hf O O O Hf Hf O O Hf O O O O O Hf O Ba Ba Ge O Ba O O O O Ba Ba O O O Ge Ba O", "tags": "010010110101110000001111100001100101110110010101000011100010001111111111211221122212122212112112111122211112121122222122212122222121121112112111111111111111111111", "positions_angstrom": [[6.141, 8.973, 7.585], [1.658, 2.812, 14.928], [9.391, 1.949, 9.345], [10.166, 5.298, 6.539], [0.765, 7.815, 10.239], [6.963, 2.756, 8.697], [8.349, 3.2, 9.446], [4.267, 10.346, 13.248], [1.742, 6.793, 5.767], [5.064, 8.826, 10.589], [8.683, 5.002, 7.145], [8.921, 0.49, 11.346], [7.32, 4.407, 11.996], [4.968, 7.614, 13.942], [5.403, 3.307, 6.74], [3.148, 7.397, 7.944], [1.824, 9.548, 8.268], [3.17, 6.574, 6.539], [3.683, 3.306, 8.717], [4.172, 9.455, 9.334], [6.664, 8.868, 10.937], [8.113, 9.452, 13.181], [0.934, 6.722, 12.571], [3.279, 3.462, 10.353], [4.748, 7.277, 10.382], [0.199, 6.823, 6.289], [8.494, 9.266, 6.861], [4.538, 7.1, 5.81], [6.724, 8.22, 5.29], [4.172, 2.488, 11.404], [4.056, 3.43, 14.08], [7.877, 6.436, 6.924], [0.592, 8.653, 8.855], [1.784, 3.077, 10.699], [10.077, 9.801, 9.338], [9.018, 0.432, 9.778], [2.152, 6.844, 13.731], [7.514, 8.266, 12.226], [7.638, 0.006, 9.099], [10.511, 7.76, 11.725], [3.644, 7.171, 13.053], [3.407, 5.007, 6.79], [8.854, 4.558, 8.718], [5.04, 6.787, 15.275], [5.357, 8.448, 6.228], [7.031, 3.642, 16.994], [4.016, 9.436, 6.57], [6.226, 3.504, 12.774], [8.147, 7.855, 6.079], [7.968, 3.675, 6.459], [6.979, 1.038, 6.752], [7.304, 10.127, 7.572], [4.854, 2.681, 12.898], [5.126, 5.738, 10.206], [8.88, 7.497, 11.647], [4.506, 4.257, 7.706], [0.11, 7.644, 7.691], [5.345, 5.358, 8.62], [8.35, 4.979, 13.035], [3.329, 9.028, 8.018], [9.567, 7.525, 5.311], [6.842, 2.643, 7.087], [8.172, 3.416, 11.01], [0.123, 9.268, 12.327], [4.914, 9.242, 14.236], [9.418, 10.349, 12.763], [3.825, 4.944, 10.742], [5.246, 1.163, 13.389], [6.491, 5.402, 10.994], [2.799, 3.892, 15.08], [1.826, 7.923, 14.826], [4.344, 9.708, 11.732], [10.339, 3.733, 24.562], [3.362, 9.665, 18.922], [10.276, 7.838, 20.596], [10.337, 10.424, 23.036], [5.088, 9.306, 22.749], [6.814, 5.322, 20.841], [5.191, 6.584, 20.425], [5.087, 6.584, 22.55], [5.088, 4.054, 22.74], [6.835, 3.734, 24.559], [3.343, 2.796, 20.521], [8.587, 9.309, 22.744], [5.071, 1.567, 20.418], [6.837, 5.172, 23.03], [10.34, 6.54, 24.502], [10.335, 1.29, 24.513], [6.835, 2.656, 20.547], [1.586, 9.304, 22.745], [10.352, 5.334, 20.818], [3.329, 5.743, 20.852], [1.586, 7.832, 24.133], [3.359, 0.218, 20.836], [3.345, 3.919, 18.717], [8.588, 4.059, 22.747], [6.777, 0.154, 20.938], [1.936, 8.164, 19.245], [8.331, 1.347, 15.95], [6.786, 9.315, 19.301], [5.095, 1.333, 22.552], [8.587, 6.586, 22.547], [3.334, 8.98, 24.564], [4.765, 8.157, 19.265], [5.091, 5.31, 18.836], [1.5, 0.206, 18.933], [6.766, 4.007, 19.033], [1.587, 2.585, 24.138], [8.588, 6.621, 20.358], [5.087, 7.833, 24.136], [8.543, 7.872, 18.701], [7.05, 9.311, 17.23], [10.34, 5.17, 23.03], [3.338, 6.537, 24.505], [1.592, 6.581, 22.547], [10.336, 8.981, 24.56], [3.337, 10.418, 23.035], [10.445, 9.376, 19.287], [6.837, 6.54, 24.504], [6.838, 8.982, 24.562], [8.588, 1.338, 22.552], [1.593, 1.608, 20.401], [1.589, 4.052, 22.743], [8.551, 5.151, 18.957], [3.339, 3.731, 24.56], [3.338, 5.17, 23.03], [8.586, 7.836, 24.132], [5.089, 2.586, 24.134], [3.34, 1.289, 24.505], [8.596, 1.445, 20.457], [1.583, 1.332, 22.555], [10.168, 9.314, 17.261], [1.62, 2.83, 18.678], [6.838, 10.424, 23.037], [10.397, 4.032, 18.927], [6.901, 7.817, 20.645], [5.029, 2.757, 18.653], [8.588, 2.586, 24.139], [2.775, 0.294, 13.445], [10.32, 2.682, 20.497], [6.842, 1.291, 24.512], [1.566, 5.373, 18.788], [9.955, 3.784, 16.914], [1.467, 6.592, 20.421], [2.237, 5.317, 14.381], [5.735, 0.811, 16.311], [0.105, 3.592, 13.092], [8.62, 8.508, 16.968], [8.57, 2.558, 18.712], [1.227, 0.238, 15.639], [6.393, 7.42, 13.067], [3.394, 9.784, 17.026], [5.242, 0.187, 18.915], [8.598, 10.379, 19.234], [1.905, 0.536, 11.144], [2.992, 7.019, 16.858], [3.31, 4.169, 16.613], [8.695, 7.457, 15.666], [10.405, 0.189, 20.94], [8.568, 2.712, 16.897], [7.26, 5.561, 15.3], [10.133, 0.986, 13.56]]}, "run_times": ["melt and quench of 2 cells with the learned potential PET-MAD, 64 runs (162 atoms): 2,371 to 5,927 s each on 4 vCPUs (AMD EPYC, Intel Xeon).", "r²SCAN relaxation, 126 runs (162 atoms): 121 to 983 s each on 16 vCPUs (AMD EPYC, Intel Xeon).", "HSE06 single point, 4 runs (162 atoms): 377 to 1,024 s each on 16 vCPUs (AMD EPYC, Intel Xeon).", "r²SCAN relaxation (162 atoms): 635 s on 16 vCPUs (AMD EPYC)."]}